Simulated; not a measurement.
{"property": "formation energy and charge levels of a defect in a 2D semiconductor or insulator", "host": "monolayer MoSe₂ (2H)", "formula": "MoSe2", "defect": "an interstitial of Cr inside the layer", "symbol": "Cr_i", "series": ["Interstitials in monolayer MoSe₂, with what is put in changing", "Monolayers with Cr as an interstitial, with the host changing"], "method": "Plane-wave PAW DFT in our DFT code, on a free-standing monolayer that repeats only in its plane, with no symmetry and no vibrations. r²SCAN+rVV10 made 112 rough relaxations in a cell of 48 sites at one k-point, from different sites, remade bonds, random moves and net spins, and from the lowest neutral shapes among 120 relaxations in the learned potential PET-MAD and in another. r²SCAN+rVV10 relaxed the lowest few at each charge in the main cell of 108 sites at Γ, and HSE06, which has no dispersion here, relaxed the lowest few of those, and each charge's shape at the next. r²SCAN+rVV10 also tried HSE06's lowest. rev-vdW-DF2 relaxed only r²SCAN+rVV10's lowest, or failing that HSE06's. Each of these three functionals has its own lattice, which is held. Forces were brought under 0.025 eV/Å. The charges from −2 to +2 were tried. The screened hybrid is a single point on HSE06's structure. It is r²SCAN with a share of exact exchange that follows the sheet's calculated screening, from 6% at short range to 100% at long range. Spin–orbit coupling is only in the values that name it, which are single points with any moment along the normal. Each listed charge's lowest state in the main cell was tested by our DFT code's search for lower electronic states. A charged cell is corrected to a lone defect by our own form of the dielectric-slab correction (after Komsa and others, Phys. Rev. X 4, 031044), with r²SCAN+rVV10's static polarisabilities and the far atoms' potentials.", "lab_check_and_known_error": "This kind missed its lab check for levels, sites and ionisation energies, and passed it for the type of doping. The levels were measured by tunnelling in Mo and W dichalcogenides on substrates, while these sheets are free, and are themselves uncertain by 0.1 to 0.35 eV. With spin–orbit shifts added, HSE06's one-electron levels missed 21 measured depths by 0.30 eV on average (14% of the gap, against a mark of 10%), mostly by being shallower, and ordered 87% of clearly different pairs rightly. Its charge transition levels missed 12 by 0.29 eV (15%), the screened hybrid's by 0.27 (14%), and both ordered only 55% rightly. HSE06 had the measured type of doping in 24 of 26 cases, and the site, shape or spin in 10 of 14, some of them measured on thicker crystals, and two hosts' ionisation energies missed by 3% on average. Before doubtful measurements were set aside those were 25 of 29, 10 of 15 and, for three hosts, 6%. No formation energy was checked against a measurement. In r²SCAN+rVV10, and mostly in Mo and W dichalcogenides, a cell about twice as large moved formation energies and levels by 0.02 eV on average (under 1% of the mean energy or gap), though a shallow carrier's can move by 0.2. In that functional VASP repeated 49 formation energies to 0.02 eV on average (0.7% of their mean size), and 99 levels to under 0.01 eV (0.3% of the gap). In 59 cases from across this kind, a search with three times the starts found an HSE06 state that was over 0.1 eV lower (4% of a typical gap) at 10 of 195 charges, by up to 0.85 eV, though at none in a Mo or W dichalcogenide.", "definitions": "A defect counts as named while its guests stay near their sites and no other atom leaves its own by most of a bond. Other defects of the same atoms, such as swaps, weren't searched in full. Charge transition levels are thermodynamic, between the lowest shapes and spins found at each charge, and include the weakly screened energy of charging a sheet in vacuum. Of the band gaps, only the screened hybrid's and G₀W₀'s have that energy too, so a level just beyond another method's edge (a negative depth) can be inside a free sheet's gap. The screened hybrid's depths can be a few tenths of an eV too large, as its gap is mostly wider than G₀W₀'s and lacks spin–orbit coupling. A substrate or a dielectric would narrow the gap, and make donors and acceptors shallower. A carrier spreads over the cell if its mean weight on the outer half of the atoms is over 60% of that on all. A charge that is only such a carrier isn't counted, and a method that doesn't hold a charge has no value for its levels. A defect that is positive at mid-gap acts as a donor, and one that is negative as an acceptor, while a neutral one may still be a deep trap. There two charges are given where a level lies within 0.1 eV, and a neutral defect's spread carrier counts as given up. The screening length is 2π times the in-plane polarisability. One-electron levels are Kohn–Sham eigenvalues above that method's valence band, aligned by the far atoms with no charge correction. They're among the ten bands on either side of the last filled one, less those that spread over the cell. Without spin or spin–orbit coupling each holds two electrons. HSE06's solid reservoirs have r²SCAN+rVV10's cells, which are scaled to its own minimum unless they hold layers, chains or molecules. In a limit that is rich in one of the host's elements, the monolayer sets the other's, and no further compound is considered. A method in which the monolayer is unstable against its elements has no such limits. Heights count from the bent sheet, and nearest atoms are in Å from the defect's middle, with z along the normal. Moments are Hirshfeld's. A small v is a vacancy.", "notes": ["The functionals differ over magnetic metals, and HSE06 suits them least, so formation energies from metallic Cr are less sure, though the levels don't rest on that. In HSE06, r²SCAN+rVV10 and rev-vdW-DF2 that metal has 3.2, 2.4 and 0.7 μB, and a cohesion of 2.8, 3.7 and 4.3 eV an atom.", "In HSE06 and r²SCAN+rVV10 neutral Cr_i is metastable, since the same atoms are lower as another defect, which is described at the end. No barrier between them was calculated, and no other neutral value is of that form.", "In r²SCAN+rVV10 the level to the charge -2 lies well inside the conduction band, and isn't listed."], "host_values": {"lattice_constants_Å": {"HSE06": [3.281], "r²SCAN+rVV10": [3.304], "rev-vdW-DF2": [3.304]}, "bonds_in_HSE06_Å": {"Mo–Se": [2.51]}, "band_gap_eV": {"HSE06": 1.98, "screened hybrid": 2.44, "r²SCAN+rVV10": 1.57, "rev-vdW-DF2": 1.49, "r²SCAN+rVV10 with spin–orbit coupling": 1.46, "G₀W₀ from r²SCAN, on HSE06's structure": 2.18}, "valence_band_from_the_vacuum_eV": {"HSE06": -5.72, "screened hybrid": -5.99, "r²SCAN+rVV10": -5.58, "rev-vdW-DF2": -5.53, "r²SCAN+rVV10 with spin–orbit coupling": -5.48}, "static_screening_length_in_r²SCAN+rVV10_Å": 49.5, "carriers_trapped_by_the_perfect_sheet": {"about": "In the same cells and methods, the sheet with no defect was searched for a pair of holes or of electrons that traps itself, from joined atoms and broken bonds, and in HSE06 for a single carrier, from a few distortions. A positive depth means that they are lower trapped than in the band, and a negative one that the state is metastable. No barrier to trapping was calculated, and none of this was checked against a measurement.", "states": [{"carriers": "an electron", "structure_in_HSE06": "No bond is made or broken. The largest moment is 0.53 μB, on Mo.", "transition": "(0/-1)", "below_the_conduction_band_eV": {"HSE06": -0.29, "screened hybrid": -0.07}}]}, "formation_energy_eV_per_formula_unit": {"HSE06": -2.31, "r²SCAN+rVV10": -2.05, "rev-vdW-DF2": -1.85}}, "formation_energy_when_neutral_eV": {"caution": "Some of these results are doubtful; see the notes after them.", "from bcc Cr": {"HSE06": 3.83, "r²SCAN+rVV10": 3.44, "rev-vdW-DF2": 3.31}, "notes_on_the_results": {"caution": ["At the charge 0 the same atoms were 1.7 eV lower as another defect, in HSE06, which isn't counted."]}}, "energy_released_as_the_free_neutral_atom_joins_the_sheet_eV": {"HSE06": -1.03, "r²SCAN+rVV10": 0.31, "rev-vdW-DF2": 1.03}, "charge_with_the_Fermi_level_at_mid_gap": {"HSE06": "0", "screened hybrid": "0", "r²SCAN+rVV10": "0", "rev-vdW-DF2": "0"}, "charges_stable_within_the_gap": {"HSE06": [1, 0, -1], "screened hybrid": [2, 1, 0, -1]}, "charge_transition_levels": [{"transition": "(+2/+1)", "caution": "Some of these results are doubtful; see the notes after them.", "from_the_vacuum_eV": {"HSE06": -5.91, "screened hybrid": -5.8, "r²SCAN+rVV10": -5.82, "rev-vdW-DF2": -5.79, "r²SCAN+rVV10 with spin–orbit coupling": -5.81}, "above_the_valence_band_eV": {"HSE06": -0.19, "screened hybrid": 0.18, "r²SCAN+rVV10": -0.24, "rev-vdW-DF2": -0.25, "r²SCAN+rVV10 with spin–orbit coupling": -0.33}, "below_the_conduction_band_eV": {"HSE06": 2.17, "screened hybrid": 2.25, "r²SCAN+rVV10": 1.81, "rev-vdW-DF2": 1.75, "r²SCAN+rVV10 with spin–orbit coupling": 1.79}, "notes_on_the_results": {"caution": ["At the charge +1 the same atoms were 0.9 eV lower as another defect, in r²SCAN+rVV10's rough search, which isn't counted."]}}, {"transition": "(+1/0)", "caution": "Some of these results are doubtful; see the notes after them.", "from_the_vacuum_eV": {"HSE06": -4.98, "screened hybrid": -4.92, "r²SCAN+rVV10": -4.95, "rev-vdW-DF2": -4.91, "r²SCAN+rVV10 with spin–orbit coupling": -4.94}, "above_the_valence_band_eV": {"HSE06": 0.74, "screened hybrid": 1.07, "r²SCAN+rVV10": 0.63, "rev-vdW-DF2": 0.63, "r²SCAN+rVV10 with spin–orbit coupling": 0.54}, "below_the_conduction_band_eV": {"HSE06": 1.24, "screened hybrid": 1.37, "r²SCAN+rVV10": 0.94, "rev-vdW-DF2": 0.87, "r²SCAN+rVV10 with spin–orbit coupling": 0.93}, "notes_on_the_results": {"caution": ["At the charge +1 the same atoms were 0.9 eV lower as another defect, in r²SCAN+rVV10's rough search, which isn't counted. At the charge 0 the same atoms were 1.7 eV lower as another defect, in HSE06, which isn't counted."]}}, {"transition": "(0/-1)", "caution": "Some of these results are doubtful; see the notes after them.", "from_the_vacuum_eV": {"HSE06": -4.04, "screened hybrid": -4.07, "r²SCAN+rVV10": -4.1, "rev-vdW-DF2": -4.09, "r²SCAN+rVV10 with spin–orbit coupling": -4.1}, "above_the_valence_band_eV": {"HSE06": 1.68, "screened hybrid": 1.91, "r²SCAN+rVV10": 1.48, "rev-vdW-DF2": 1.44, "r²SCAN+rVV10 with spin–orbit coupling": 1.38}, "below_the_conduction_band_eV": {"HSE06": 0.3, "screened hybrid": 0.52, "r²SCAN+rVV10": 0.09, "rev-vdW-DF2": 0.05, "r²SCAN+rVV10 with spin–orbit coupling": 0.08}, "notes_on_the_results": {"caution": ["At the charge 0 the same atoms were 1.7 eV lower as another defect, in HSE06, which isn't counted."]}}], "agreement_of_the_methods": "HSE06, r²SCAN+rVV10 and rev-vdW-DF2 agree on the sign of the formation energy from the elements, and span 0.52 eV, or 14% of the largest. HSE06, screened hybrid, r²SCAN+rVV10 and rev-vdW-DF2 agree on its charge at mid-gap. From the vacuum, the 4 functionals' (+2/+1) levels span 0.12 eV, or 6% of HSE06's gap. From the vacuum, the 4 functionals' (+1/0) levels span 0.07 eV, or 4% of HSE06's gap. From the vacuum, the 4 functionals' (0/-1) levels span 0.06 eV, or 3% of HSE06's gap.", "states": [{"charge": 2, "method": "HSE06", "net_spin_μB": 0, "structure": "One Cr lies in the sheet's middle plane, in a hollow, with 3 Mo at 2.31 Å and 6 Se at 2.47 Å.", "Bader_charges_e": ["Cr +0.77"], "one_electron_levels_in_the_gap_eV": {"HSE06": ["1.11: empty, 53% on Mo, 28% on Se, 19% on Cr", "1.42 (×2): empty, 49% on Mo, 26% on Cr, 25% on Se", "1.75 (×2): empty, 74% on Mo, 21% on Se, 5% on Cr"], "r²SCAN+rVV10 with spin–orbit coupling": ["0.72 (×4): empty", "0.75 (×2): empty", "1.25 (×4): empty"]}, "charge_correction_eV": 2.88, "nearest_atoms": ["Cr 0.00 0.00 0.00", "Mo 2.00 -1.15 0.00", "Mo 0.00 2.31 0.00", "Mo -2.00 -1.15 0.00", "Se -1.63 0.94 1.60", "Se -1.63 0.94 -1.60", "Se 1.63 0.94 1.60", "Se 0.00 -1.88 1.60", "Se 0.00 -1.88 -1.60", "Se 1.63 0.94 -1.60", "Mo -3.32 1.92 0.00", "Mo 0.00 -3.84 0.00", "Mo 3.32 1.92 0.00"]}, {"charge": 1, "method": "HSE06", "net_spin_μB": 1, "structure": "One Cr lies in the sheet's middle plane, in a hollow, with 3 Mo at 2.31 Å and 6 Se at 2.46 (×2), 2.49 (×2) and 2.51 (×2) Å.", "largest_moments_μB": ["Cr 1.66", "Mo -0.27", "Mo -0.24", "Mo -0.17"], "Bader_charges_e": ["Cr +0.80"], "one_electron_levels_in_the_gap_eV": {"HSE06": ["0.11: up, filled, 35% on Cr, 35% on Se, 30% on Mo", "1.23: up, empty, 58% on Mo, 30% on Se, 12% on Cr", "1.60: up, empty, 47% on Mo, 29% on Cr, 25% on Se", "1.83 (×2): up, empty, 76% on Mo, 20% on Se", "1.76: down, empty, 59% on Mo, 29% on Se, 12% on Cr", "1.84: down, empty, 58% on Mo, 28% on Se, 14% on Cr"], "r²SCAN+rVV10 with spin–orbit coupling": ["0.52: filled", "0.90: empty", "0.94: empty", "1.04: empty", "1.17: empty", "1.34 (×2): empty", "1.41: empty"]}, "charge_correction_eV": 0.73, "nearest_atoms": ["Cr 0.00 0.00 0.00", "Mo -1.98 -1.18 0.00", "Mo 0.05 2.31 0.00", "Mo 2.01 -1.14 0.00", "Se -1.61 0.94 1.61", "Se -1.61 0.94 -1.61", "Se 0.01 -1.91 1.60", "Se 0.01 -1.91 -1.60", "Se 1.69 0.97 1.59", "Se 1.69 0.97 -1.59", "Mo -3.29 1.91 0.00", "Mo 0.03 -3.85 0.00", "Mo 3.37 1.93 0.00"]}, {"charge": 0, "method": "HSE06", "net_spin_μB": 2, "structure": "One Cr lies in the sheet's middle plane, in a hollow, with 3 Mo at 2.31 Å and 6 Se at 2.48 (×4) and 2.52 (×2) Å.", "largest_moments_μB": ["Cr 1.70", "Mo -0.17", "Mo 0.15", "Mo 0.10", "Mo 0.10"], "Bader_charges_e": ["Cr +0.81"], "one_electron_levels_in_the_gap_eV": {"HSE06": ["0.34: up, filled, 36% on Cr, 33% on Se, 30% on Mo", "0.86: up, filled, 59% on Mo, 29% on Se, 12% on Cr", "1.84 (×2): up, empty, 62% on Mo, 22% on Se, 15% on Cr", "1.86: up, empty, 75% on Mo, 20% on Se, 5% on Cr", "1.96: down, empty, 68% on Mo, 26% on Se, 6% on Cr"], "r²SCAN+rVV10 with spin–orbit coupling": ["0.76: filled", "0.79: filled", "1.13: empty", "1.31: empty"]}, "nearest_atoms": ["Cr 0.00 0.00 0.00", "Mo -1.99 -1.15 0.00", "Mo 2.02 -1.12 0.00", "Mo 0.05 2.31 0.00", "Se -1.63 0.95 1.60", "Se -1.63 0.95 -1.60", "Se 0.00 -1.89 1.60", "Se 0.00 -1.89 -1.60", "Se 1.70 0.98 -1.58", "Se 1.70 0.98 1.58", "Mo -3.30 1.93 0.00", "Mo 0.02 -3.83 0.00", "Mo 3.37 1.94 0.00"]}, {"charge": -1, "method": "HSE06", "net_spin_μB": 3, "structure": "One Cr lies in the sheet's middle plane, in a hollow, with 3 Mo at 2.33 Å and 6 Se at 2.48 Å.", "largest_moments_μB": ["Cr 2.20", "Mo 0.15", "Mo 0.15", "Mo 0.15", "Mo 0.10", "Mo 0.10", "Mo 0.10"], "Bader_charges_e": ["Cr +0.77"], "one_electron_levels_in_the_gap_eV": {"HSE06": ["0.84 (×2): up, filled, 38% on Mo, 34% on Cr, 28% on Se", "1.12: up, filled, 59% on Mo, 29% on Se, 13% on Cr", "1.93 (×2): up, empty, 76% on Mo, 20% on Se"], "r²SCAN+rVV10 with spin–orbit coupling": ["0.98 (×2): filled", "1.03: filled", "1.45: empty"]}, "charge_correction_eV": 0.7, "nearest_atoms": ["Cr 0.00 0.00 0.00", "Mo -2.01 -1.16 0.00", "Mo 2.01 -1.16 0.00", "Mo 0.00 2.33 0.00", "Se -1.65 0.96 -1.59", "Se 0.00 -1.91 -1.59", "Se 1.65 0.95 1.59", "Se 1.65 0.95 -1.59", "Se -1.65 0.96 1.59", "Se 0.00 -1.91 1.59", "Mo -3.33 1.93 0.00", "Mo 3.33 1.93 0.00", "Mo 0.00 -3.85 0.00"], "next_states_found": [{"higher_by_eV": {"HSE06": 0.36}, "net_spin_μB": 1, "structure": "One Cr lies in the sheet's middle plane, in a hollow, with 3 Mo at 2.33 Å and 6 Se at 2.46 Å."}]}], "lowest_neutral_shapes_of_the_search": [{"method": "r²SCAN+rVV10, roughly, in the small cell", "above_the_lowest_eV": 0.0, "net_spin_μB": 2, "structure": "One Cr lies in the sheet's middle plane, in a hollow, with 3 Mo at 2.31 (×2) and 2.33 Å and 6 Se at 2.48 (×4) and 2.50 (×2) Å. Of the host's atoms, these have drawn together: Mo–Mo from 3.30 to 2.95 Å."}, {"method": "r²SCAN+rVV10, roughly, in the small cell", "above_the_lowest_eV": 0.65, "net_spin_μB": 2, "structure": "One Mo lies in the sheet's middle plane, in a hollow, with 1 Cr at 2.36 Å, 3 Mo at 2.47 (×2) and 3.67 Å and 6 Se at 2.50 (×2), 2.56 (×2) and 2.64 (×2) Å. One Cr lies 0.91 Å sideways from a site of Mo, with 4 Se at 2.33 (×2) and 2.55 (×2) Å and 4 Mo at 2.36, 2.62, 2.86 and 3.15 Å. From it, that site's other neighbours are 2 Se at 3.44 Å. Of the host's atoms, these have drawn together: Mo–Mo from 3.30 to 2.94 Å."}, {"method": "r²SCAN+rVV10, roughly, in the small cell", "above_the_lowest_eV": 0.77, "net_spin_μB": 0, "structure": "One Cr lies 1.10 Å from the sheet's middle plane, in line with a site of Mo along the normal, with 7 Mo at 2.09 and 3.48 (×6) Å and 3 Se at 2.30 Å. Of the host's atoms, these have drawn apart: Mo–Se from 2.53 to 3.61 Å (×3)."}, {"method": "r²SCAN+rVV10, roughly, in the small cell", "above_the_lowest_eV": 1.09, "net_spin_μB": 4, "structure": "One Mo lies in the sheet's middle plane, in a hollow, with 1 Cr at 2.39 Å, 2 Mo at 2.48 Å and 6 Se at 2.50 (×2), 2.56 (×2) and 2.67 (×2) Å. One Cr lies 1.10 Å sideways from a site of Mo, with 4 Se at 2.37 (×2) and 2.52 (×2) Å and 4 Mo at 2.39, 2.59, 2.69 and 3.41 Å. From it, that site's other neighbours are 2 Se at 3.58 Å. Of the host's atoms, these have drawn together: Mo–Mo from 3.30 to 2.94 Å."}], "the_same_neutral_atoms_as_another_defect": {"lower_by_eV": {"HSE06": 1.66, "r²SCAN+rVV10": 0.85}, "method": "HSE06", "net_spin_μB": 6, "structure": "One Cr lies 1.81 Å beyond the sheet's outer plane of atoms, in line with a site of Mo along the normal, with 3 Se at 2.64 Å and 1 Mo at 3.43 Å."}, "run_times": ["r²SCAN+rVV10 single point in our DFT code (48 atoms): 16 s on 4 vCPUs (AMD EPYC).", "r²SCAN+rVV10 rough relaxations of the search, up to eight in turn, in our DFT code, 19 runs (49 atoms): 133 to 2,829 s each on 4 vCPUs (AMD EPYC, Intel Xeon).", "relaxations with a learned potential, and not DFT (49 atoms): 13 s on one shared H100.", "relaxations with the learned potential PET-MAD, and not DFT (49 atoms): 82 s on 16 vCPUs (Intel Xeon).", "r²SCAN+rVV10 single point in our DFT code, 6 runs (108 to 109 atoms): 37 to 387 s each on 16 vCPUs (AMD EPYC, Intel Xeon).", "r²SCAN+rVV10 relaxation in our DFT code, 10 runs (109 atoms): 85 to 460 s each on 16 vCPUs (AMD EPYC, AMD EPYC 9755, Intel Xeon 6975P-C, Intel Xeon Platinum 8488C).", "HSE06 single point in our DFT code (108 atoms): 18 s on one H200.", "HSE06 relaxation in our DFT code, 7 runs (109 atoms): 735 to 2,371 s each on 16 vCPUs (AMD EPYC, AMD EPYC 9755, Intel Xeon).", "r²SCAN+rVV10 search for a lower electronic state in our DFT code, 6 runs (109 atoms): 446 to 909 s each on 16 vCPUs (AMD EPYC, Intel Xeon, Intel Xeon 6975P-C).", "HSE06 search for a lower electronic state in our DFT code (109 atoms): 2,339 s on 16 vCPUs (AMD EPYC).", "HSE06 search for a lower electronic state in our DFT code, 4 runs (109 atoms): 1,405 to 3,055 s each on 32 vCPUs (AMD EPYC, Intel Xeon).", "screened hybrid single point in our DFT code (108 atoms): 23 s on one H200.", "screened hybrid single point with a search for a lower electronic state in our DFT code, 4 runs (109 atoms): 41 to 155 s each on one H100.", "rev-vdW-DF2 single point in our DFT code (108 atoms): 30 s on 16 vCPUs (AMD EPYC).", "rev-vdW-DF2 relaxation with a search for a lower electronic state in our DFT code, 4 runs (109 atoms): 169 to 1,131 s each on 16 vCPUs (AMD EPYC, Intel Xeon).", "r²SCAN+rVV10 spin–orbit single point in our DFT code (108 atoms): 14 s on one H200.", "r²SCAN+rVV10 spin–orbit single point with a search for a lower electronic state in our DFT code, 4 runs (109 atoms): 23 to 60 s each on one H100."]}